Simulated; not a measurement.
{"formula": "ScTa2Pt9", "space_group": "P4/mmm", "property": "Bader charges", "method": {"name": "r²SCAN, with Bader's analysis of the density", "program": "our DFT code", "known_error": "In our tests on over 100 crystals, our DFT code's and VASP's mean charges of an element differed by 0.01 e in the median, and by about 0.3 e at most, in perchlorates, where our DFT code's match a calculation with all the electrons."}, "notes": ["Sites are numbered by element in the order of the structure's list, and are given only where an element's atoms differ by 0.05 e or more.", "A Bader charge is not an oxidation state: in a salt it's usually smaller, and in an alloy it also counts how the atoms share the space.", "Our own script averages the atoms' charges, and gives any maximum of the density on a bond between two like atoms of a non-metal or metalloid to those atoms.", "Electrons between the atoms, as in an electride, count as an atom's unless the density has a maximum there.", "The values leave out spin–orbit coupling."], "values": {"mean_charges_e": {"Sc": 1.73, "Ta": 1.83, "Pt": -0.6}, "charges_of_unlike_sites_e": {"Pt1": -0.64, "Pt2": -0.57, "Pt3": -0.59, "Pt4": -0.61}, "mean_basin_volumes_Å3": {"Sc": 9.3, "Ta": 11.8, "Pt": 17.3}}, "structure": {"cell": {"a": 3.967, "c": 11.969}, "sites": [["Sc", "1a", 0, 0, 0], ["Ta", "2g", 0, 0, 0.3294], ["Pt", "1c", 0.5, 0.5, 0], ["Pt", "2e", 0, 0.5, 0.5], ["Pt", "2h", 0.5, 0.5, 0.337], ["Pt", "4i", 0, 0.5, 0.1715]], "relaxed_in": "r²SCAN", "starting_structure": "a calculated one from the Alexandria database"}, "ground_state": {"method": "r²SCAN", "program": "our DFT code", "energy_above_hull_meV_per_atom": 68, "magnetic_order": "none"}, "run_times": {"this_property": ["Our DFT code, r²SCAN single point with Bader charges (12 atoms, 486 k-points): 20 s on 4 vCPUs (AMD EPYC)."]}}